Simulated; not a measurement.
{"formula": "Y6P2Te3S", "space_group": "C2/m", "property": "relaxed structure and formation energy", "method": {"name": "r²SCAN+rVV10", "program": "dft"}, "notes": ["A learned potential took the relaxation's first steps, and DFT finished it. No distortion of lower symmetry was looked for, except any that an order of spins or orbitals brings, so the crystal may be unstable against one.", "The values with spin–orbit coupling rest on a further run, with no atom moved. All the others leave it out.", "The hull is built from a list of measured and predicted phases of these elements, in the same method. Most of those were relaxed by a learned potential and then loosely by DFT, which in a few left the potential's cell as it was.", "In our tests the cohesive energies of 22 transition metals missed by 0.4 eV per atom on average, and a compound carries its elements' errors in proportion.", "The states at the Fermi level are averaged over about 0.1 eV.", "A label such as Y1 counts that element's sites, in the structure's order.", "The formation energy is relative to hcp Y (ferromagnetic in r²SCAN+rVV10, unlike the real metal; the moments lower that metal by about 40 meV per Y atom), black P (measured enthalpies usually start from red P or else from white P, which lies higher), trigonal Te and orthorhombic S₈.", "Our list of phases has no other structure of this formula, so none was compared."], "values": {"formation_energy_eV_per_atom": -1.868, "energy_above_hull_meV_per_atom": 18, "cohesive_energy_eV_per_atom": 5.51, "band_gap_eV": 0.0, "states_at_fermi_level_per_eV_per_atom": 0.37, "unenhanced_sommerfeld_coefficient_mJ_per_K2_per_mol_of_atoms": 0.87, "density_g_per_cm3": 5.51, "volume_Å3_per_atom": 25.38, "magnetic_order": "none", "formation_energy_with_spin_orbit_eV_per_atom": -1.864, "band_gap_with_spin_orbit_eV": 0.0, "states_at_fermi_level_with_spin_orbit_per_eV_per_atom": 0.37, "dimensions_of_bonding": 3, "is_polar": false, "nearest_neighbours_Å": {"Y–P": 2.75, "Y–S": 2.78, "Y–Te": 3.11}, "neighbours": {"Y1": "2 P at 2.77 Å, 1 S at 2.80 Å and 3 Te at 3.12 Å [YP₂STe₃ octahedron, angles 82 to 95°]", "Y2": "3 P at 2.78 Å and 3 Te (1 at 3.12 and 2 at 3.13 Å) [YP₃Te₃ octahedron, angles 82 to 95°]", "Y3": "1 P at 2.75 Å, 2 S at 2.78 Å and 3 Te (2 at 3.11 and 1 at 3.12 Å) [YPS₂Te₃ octahedron, angles 82 to 95°]", "P": "6 Y (1 at 2.75, 2 at 2.77 and 3 at 2.78 Å)", "Te1 and Te2": "6 Y at 3.11 to 3.13 Å", "S": "6 Y (4 at 2.78 and 2 at 2.80 Å)"}, "shortest_distances_of_other_pairs_Å": {"Y–Y": 3.75}, "lowest_mixture_of_other_formulas": [{"formula": "Y2PTe", "space_group": "P6_3/mmc", "share_of_atoms": 0.667, "formation_energy_eV_per_atom": -1.838, "structure_is_by_analogy": true}, {"formula": "Y2TeS", "space_group": "P6_3/mmc", "share_of_atoms": 0.333, "formation_energy_eV_per_atom": -1.982, "structure_is_by_analogy": true}], "energy_above_that_mixture_meV_per_atom": 18}, "structure": {"cell": {"a": 18.321, "b": 4.094, "c": 8.439, "beta": 105.83}, "sites": [["Y", "4i", 0.1589, 0, 0.608], ["Y", "4i", 0.1758, 0, 0.0608], ["Y", "4i", 0.4895, 0, 0.2711], ["P", "4i", 0.3334, 0, 0.1676], ["Te", "2a", 0, 0, 0], ["Te", "4i", 0.3345, 0, 0.6661], ["S", "2c", 0, 0, 0.5]], "relaxed_in": "r²SCAN+rVV10", "before_relaxation": {"source": "a calculated one from the Alexandria database", "space_group": "C2/m", "cell": {"a": 18.424, "b": 4.111, "c": 8.49, "beta": 106.03}, "sites": [["Y", "4i", 0.159, 0, 0.6084], ["Y", "4i", 0.176, 0, 0.0601], ["Y", "4i", 0.4895, 0, 0.2719], ["P", "4i", 0.3335, 0, 0.1675], ["Te", "2a", 0, 0, 0], ["Te", "4i", 0.3344, 0, 0.6664], ["S", "2c", 0, 0, 0.5]]}}, "notes_on_the_results": {"notes": ["Through its 2 P, 3 Te and 1 S, Y1 shares edges with 12 Y, and corners with 6 Y (Y–P/S/Te–Y 179 to 180°). Through its 3 P and 3 Te, Y2 shares edges with 12 Y, and corners with 6 Y (Y–P/Te–Y 179 to 180°). Through its 1 P, 3 Te and 2 S, Y3 shares edges with 12 Y, and corners with 6 Y (Y–P/S/Te–Y 179 to 180°).", "No lower state came from starting with parallel spins."], "on_the_method": {"known_error": "On compounds with a large volume per atom in our tests, it missed measured formation enthalpies by 0.06 eV per atom and volumes by 1.7% on average. Its competing phases and elements may have used any of our builds. Put on one zero, their energies agreed within 0.13 meV per atom in nine of ten, but about one magnetic run in fifty ended in another state."}}, "run_times": {"relaxation_and_ground_state": ["The learned potential PET-MAD, first guess at the structure, which DFT may not use (12 atoms): 12 s on 4 vCPUs (AMD EPYC).", "r²SCAN+rVV10 single point (12 atoms, 36 k-points, spin-polarised): 21 s on 4 vCPUs (AMD EPYC).", "r²SCAN+rVV10 single point, 4 runs (12 atoms): from 8 s (135 k-points, light settings) to 12 s (288 k-points) on 16 vCPUs (AMD EPYC), summing to 41 s.", "r²SCAN+rVV10 relaxation (12 atoms, 135 k-points, 5 steps): 15 s on 16 vCPUs (AMD EPYC).", "r²SCAN+rVV10 single point with band energies (12 atoms, 160 k-points, bands at 225 k-points): 20 s on 16 vCPUs (AMD EPYC).", "r²SCAN+rVV10 single point with density of states (12 atoms, 80 k-points, 640-point k-mesh for the density of states): 16 s on 16 vCPUs (AMD EPYC).", "r²SCAN+rVV10+SOC single point with density of states (12 atoms, 80 k-points, 640-point k-mesh for the density of states): 48 s on 16 vCPUs (AMD EPYC).", "Together these used 40 vCPU-minutes."]}}